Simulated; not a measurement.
{"formula": "SrMgRh2Ga2", "space_group": "P-3m1", "property": "relaxed structure and formation energy", "method": {"name": "r²SCAN", "program": "dft", "known_error": "On alloys and other crystals with few anions or none in our tests, it missed measured formation enthalpies by 0.05 eV per atom and volumes by 1.5% on average. Its competing phases and elements may have used any of our builds. Put on one zero, their energies agreed within 0.13 meV per atom in nine of ten, but about one magnetic run in fifty ended in another state."}, "notes": ["A learned potential took the relaxation's first steps, and DFT finished it. No distortion of lower symmetry was looked for, except any that an order of spins or orbitals brings, so the crystal may be unstable against one.", "The hull is built from a list of measured and predicted phases of these elements, in the same method. Most of those were relaxed by a learned potential and then loosely by DFT, which in a few left the potential's cell as it was.", "In our tests the cohesive energies of 22 transition metals missed by 0.4 eV per atom on average, and a compound carries its elements' errors in proportion.", "The states at the Fermi level are averaged over about 0.1 eV.", "The formation energy is relative to fcc Sr (ferromagnetic in r²SCAN, unlike the real metal; the moments lower that metal by about 8 meV per Sr atom), hcp Mg, fcc Rh and α-Ga.", "Our list of phases has no other structure of this formula, so none was compared."], "structure": {"cell": {"a": 4.292, "c": 7.406}, "sites": [["Sr", "1a", 0, 0, 0], ["Mg", "1b", 0, 0, 0.5], ["Rh", "2d", "1/3", "2/3", 0.3581], ["Ga", "2d", "1/3", "2/3", 0.7022]], "relaxed_in": "r²SCAN", "before_relaxation": {"source": "a calculated one from the Alexandria database", "space_group": "P-3m1", "cell": {"a": 4.339, "c": 7.373}, "sites": [["Sr", "1a", 0, 0, 0], ["Mg", "1b", 0, 0, 0.5], ["Rh", "2d", "1/3", "2/3", 0.3542], ["Ga", "2d", "1/3", "2/3", 0.7052]]}}, "values": {"formation_energy_eV_per_atom": -0.67, "energy_above_hull_meV_per_atom": 1, "cohesive_energy_eV_per_atom": 4.01, "band_gap_eV": 0.0, "states_at_fermi_level_per_eV_per_atom": 0.35, "unenhanced_sommerfeld_coefficient_mJ_per_K2_per_mol_of_atoms": 0.83, "density_g_per_cm3": 6.43, "volume_Å3_per_atom": 19.69, "magnetic_order": "none", "dimensions_of_bonding": 3, "is_polar": false, "nearest_neighbours_Å": {"Rh–Ga": 2.52, "Mg–Rh": 2.69, "Sr–Ga": 3.32}, "neighbours": {"Sr": "6 Ga at 3.32 Å and 6 Rh at 3.63 Å", "Mg": "6 Rh at 2.69 Å and 6 Ga at 2.90 Å", "Rh": "4 Ga (3 at 2.52 and 1 at 2.55 Å), 3 Mg at 2.69 Å, 3 Rh at 3.25 Å and 3 Sr at 3.63 Å", "Ga": "4 Rh (3 at 2.52 and 1 at 2.55 Å), 3 Mg at 2.90 Å and 3 Sr at 3.32 Å"}, "shortest_distances_of_other_pairs_Å": {"Sr–Mg": 3.7, "Ga–Ga": 3.89}, "lowest_mixture_of_other_formulas": [{"formula": "SrRh2Ga2", "space_group": "Fddd", "share_of_atoms": 0.417, "formation_energy_eV_per_atom": -0.768, "structure_is_from": "the Materials Project"}, {"formula": "Mg3Rh2Ga", "space_group": "Fd-3m", "share_of_atoms": 0.333, "formation_energy_eV_per_atom": -0.551, "structure_is_by_analogy": true}, {"formula": "SrRhGa", "space_group": "P4/nmm", "share_of_atoms": 0.167, "formation_energy_eV_per_atom": -0.699, "structure_is_from": "OQMD"}, {"formula": "SrGa2", "space_group": "P6/mmm", "share_of_atoms": 0.083, "formation_energy_eV_per_atom": -0.602, "structure_is_from": "the Materials Project"}], "energy_above_that_mixture_meV_per_atom": 1}, "notes_on_the_results": {"notes": ["No lower state came from starting with parallel spins."]}, "run_times": {"relaxation_and_ground_state": ["The learned potential PET-MAD, first guess at the structure, which DFT may not use (6 atoms): 10 s on 4 vCPUs (Intel Xeon).", "r²SCAN single point, 5 runs (6 atoms): from 7 s (320 k-points, light settings) to 12 s (972 k-points) on 4 vCPUs (AMD EPYC), summing to 49 s.", "r²SCAN relaxation (6 atoms, 375 k-points, 5 steps): 15 s on 4 vCPUs (AMD EPYC).", "r²SCAN relaxation (6 atoms, 972 k-points, 4 steps): 8 s on 16 vCPUs (AMD EPYC).", "r²SCAN single point with band energies (6 atoms, 450 k-points, bands at 237 k-points): 21 s on 4 vCPUs (AMD EPYC).", "Together these used 8.5 vCPU-minutes."]}}